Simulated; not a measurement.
{"formula": "TlHgScF6", "space_group": "P312", "property": "relaxed structure and formation energy", "method": {"name": "r²SCAN", "program": "our DFT code", "known_error": "On oxides and halides in our tests, it missed measured formation enthalpies by 0.07 eV per atom and volumes by 1% on average. Its competing phases and elements may have used any of our builds. Put on one zero, their energies agreed within 0.13 meV per atom in nine of ten, but about one magnetic run in fifty ended in another state."}, "notes": ["A learned potential took the relaxation's first steps, and DFT finished it. No distortion of lower symmetry was looked for, except any that an order of spins or orbitals brings, so the crystal may be unstable against one.", "The values with spin–orbit coupling rest on a further run, with no atom moved. All the others leave it out. In our tests on six compounds, our DFT code and VASP differed by 0.01 eV per atom on average in the coupling's effect on the formation energy.", "The hull is built from a list of measured and predicted phases of these elements, in the same method. Most of those were relaxed by a learned potential and then loosely by DFT, which in a few left the potential's cell as it was.", "In our tests the cohesive energies of 22 transition metals missed by 0.4 eV per atom on average, and a compound carries its elements' errors in proportion.", "Without spin–orbit coupling, which lowers free atoms of Tl, Pb, Bi and Po, the cohesive energy is too high.", "Our list of phases has no other structure of this formula, so none was compared.", "The gap of a halide in r²SCAN is typically 25 to 35% too narrow, by our tests."], "values": {"formation_energy_eV_per_atom": -2.817, "energy_above_hull_meV_per_atom": 62, "cohesive_energy_eV_per_atom": 4.13, "band_gap_eV": 3.31, "gap_is_direct": false, "least_direct_gap_eV": 3.43, "density_g_per_cm3": 5.55, "volume_Å3_per_atom": 18.74, "magnetic_order": "none", "formation_energy_with_spin_orbit_eV_per_atom": -2.787, "band_gap_with_spin_orbit_eV": 3.27, "least_direct_gap_with_spin_orbit_eV": 3.41, "dimensions_of_bonding": 3, "is_polar": false, "nearest_neighbours_Å": {"Sc–F": 2.03, "Hg–F": 2.31, "Tl–F": 2.79}, "neighbours": {"Tl": "6 F at 2.79 Å [TlF₆ octahedron, angles 86 to 97°]", "Hg": "6 F at 2.31 Å", "Sc": "6 F at 2.03 Å [ScF₆ octahedron, angles 82 to 94°]", "F": "1 Sc at 2.03 Å, 1 Hg at 2.31 Å (Sc–F–Hg 104°) and 1 Tl at 2.79 Å"}, "shortest_distances_of_other_pairs_Å": {"Hg–Sc": 3.42}, "lowest_mixture_of_other_formulas": [{"formula": "TlSc2F7", "space_group": "Cmmm", "share_of_atoms": 0.556, "formation_energy_eV_per_atom": -3.82, "structure_is_from": "Alexandria"}, {"formula": "HgF2", "space_group": "Fm-3m", "share_of_atoms": 0.222, "formation_energy_eV_per_atom": -1.614, "structure_is_from": "the Materials Project"}, {"formula": "Tl3F5", "space_group": "Pnma", "share_of_atoms": 0.148, "formation_energy_eV_per_atom": -2.007, "structure_is_from": "Alexandria"}, {"formula": "HgF", "space_group": "I4/mmm", "share_of_atoms": 0.074, "formation_energy_eV_per_atom": -1.358, "structure_is_from": "the Materials Project"}], "energy_above_that_mixture_meV_per_atom": 62}, "structure": {"cell": {"a": 5.926, "c": 5.546}, "sites": [["Tl", "1a", 0, 0, 0], ["Hg", "1d", "1/3", "2/3", 0.5], ["Sc", "1f", "2/3", "1/3", 0.5], ["F", "6l", 0.3968, 0.0354, 0.2977]], "relaxed_in": "r²SCAN", "before_relaxation": {"source": "a calculated one from the Alexandria database", "space_group": "P312", "cell": {"a": 6.013, "c": 5.626}, "sites": [["Tl", "1a", 0, 0, 0], ["Hg", "1d", "1/3", "2/3", 0.5], ["Sc", "1f", "2/3", "1/3", 0.5], ["F", "6l", 0.3977, 0.0367, 0.2983]]}}, "notes_on_the_results": {"notes": ["Through its 6 F, Tl shares corners with 6 Hg and 6 Sc. Through its 6 F, Hg shares edges with 3 Sc, and corners with 6 Tl. Through its 6 F, Sc shares edges with 3 Hg, and corners with 6 Tl.", "The formation energy is relative to hcp Tl, solid Hg, hcp Sc (ferromagnetic in r²SCAN, unlike the real metal; the moments lower that metal by about 40 meV per Sc atom) and F₂ molecules.", "No moments survive from a start with parallel spins.", "The band gap is indirect, from a point near k = (0.32, 0.32, 0.18) to A. The least direct gap lies at A. Here k is in the reciprocal axes of the conventional cell."]}, "run_times": {"relaxation_and_ground_state": ["The learned potential PET-MAD, first guess at the structure, which DFT may not use (9 atoms): 14 s on 4 vCPUs (AMD EPYC).", "Our DFT code, r²SCAN single point, 2 runs (9 atoms, 4×4×4 k-mesh): 12 s and 18 s (spin-polarised) on 4 vCPUs (Intel Xeon).", "Our DFT code, r²SCAN relaxation (9 atoms, 4×4×4 k-mesh, 7 steps): 27 s on 4 vCPUs (Intel Xeon).", "Our DFT code, r²SCAN relaxation (9 atoms, 7×7×7 k-mesh, 2 steps): 10 s on 16 vCPUs (Intel Xeon).", "Our DFT code, r²SCAN single point with band energies, 3 runs (9 atoms, 4×4×4 k-mesh): from 10 s (bands at 12 k-points) to 19 s (bands at 68 k-points) on 4 vCPUs (Intel Xeon), summing to 44 s.", "Our DFT code, r²SCAN+SOC single point with band energies (9 atoms, 4×4×4 k-mesh, bands at 11 k-points): 23 s on 4 vCPUs (Intel Xeon).", "Together these used 12 vCPU-minutes."]}}